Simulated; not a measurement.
{"formula": "Ga2S3", "space_group": "P6_1", "property": "point defect", "of": {"defect": "S on Ga's site", "site": ["Ga", "6a", 0.0183, 0.364, 0.6636]}, "method": {"name": "HSE06 supercell at one k-point, with the atoms held where r²SCAN left them after a search in PBEsol, and corrected for its size", "program": "VASP 6.6.1, with our DFT code for the band gap and the permittivities, and pydefect 0.10.1 for the correction", "known_error": "This sort of defect wasn't checked systematically, but donors' levels deeper than 0.1 eV were 0.3 eV from measured ones on average, and anion vacancies' 0.5 eV; it binds localised holes less deeply than our study in r²SCAN, by up to 2 eV in the widest gaps."}, "notes": ["Only the nearest neighbours are listed, so longer bonds may be left out.", "The remaining notes are on the crystal's structure and ground state.", "The gap in r²SCAN is typically 20 to 30% too narrow, by our tests."], "caution": "Some of these results are doubtful; see the notes after them.", "structure": {"cell": {"a": 6.477, "c": 18.14}, "sites": [["Ga", "6a", 0.0055, 0.3316, 0], ["Ga", "6a", 0.0183, 0.364, 0.6636], ["S", "6a", 0.0014, 0.3457, 0.872], ["S", "6a", 0.0149, 0.3337, 0.5363], ["S", "6a", 0.0138, 0.6744, 0.7113]], "relaxed_in": "r²SCAN", "starting_structure": "a calculated one from the Materials Cloud three-dimensional crystals database, as copied in the data set Massive Atomic Diversity"}, "values": {"host_band_gap_eV": 2.93, "stable_charges": [1, -1, -3], "further_charges_may_be_stable": true, "transition_levels": [{"charges": "+1/-1", "above_valence_band_eV": 1.06, "below_conduction_band_eV": 1.87}, {"charges": "-1/-3", "above_valence_band_eV": 2.03, "below_conduction_band_eV": 0.9}]}, "ground_state": {"method": "r²SCAN", "program": "our DFT code", "energy_above_hull_meV_per_atom": 0, "magnetic_order": "none"}, "notes_on_the_results": {"notes": ["Charges from +3 to −3 were calculated, in a supercell of 90 atoms whose images lie 11.2 Å apart. There, at one mean-value k-point, away from Γ, VASP relaxed 27 defect structures with PBEsol, and then, with r²SCAN, the best at each charge that the defect held. A relaxation stops, often at its first step in the second functional, once it is predicted to gain under 4 meV more in the first or 8 meV in the second, and that gain is counted. One that runs out of steps may have up to 50 meV left. The size correction (after Kumagai and Oba) uses a static permittivity of 8.5 to 10.9 by axis. Of two sites it is on the one that is lowest at a charge of +3, by 0.12 eV in PBEsol. Its other charges were started only there, and on another site its levels may differ.", "VASP then ran HSE06 on seven of the defect's structures and on the perfect cell, with the atoms held. Those are the states that were stable in r²SCAN or might become so, and the hybrid hasn't tested any other charge. The valence-band top is the perfect cell's highest level, moved by r²SCAN's step from its k-point to the true top, and the gap of 2.9 eV is HSE06's by our DFT code.", "As the Fermi level rises through the gap, the defect's charge goes from +1 to −1, then −3. (+1/−1) lies 1.06 eV above the valence-band top and 1.87 eV below the conduction-band bottom. It takes more than one electron at once, but there the charge 0 lies 0.06 eV higher, so near that a negative U isn't shown. (−1/−3) lies 2.03 eV above the valence-band top and 0.90 eV below the conduction-band bottom. It takes more than one electron at once, but there the charge −2 lies 0.00 eV higher, so near that a negative U isn't shown.", "Counting from the valence-band top, the study from r²SCAN's energies, in the same gap, has (+1/0) at 0.87 eV; (0/−1) at 1.03 eV; (−1/−2) at 1.98 eV; (−2/−3) at 2.03 eV. That study's energy at a charge of 0 isn't plain r²SCAN's, whose self-interaction tends to spread a carrier. The trapped hole's energy is taken from its orbital, as calculated in the same structure without that carrier.", "At a charge of +1, it has 3 S at 2.02 to 2.20 Å, where Ga had 4 S at 2.20 to 2.34 Å (of which 1 S is now 3.73 Å away), and lies 1.3 Å off the site, and one Ga atom has moved 1.0 Å away from the defect's site. At a charge of −1, it has 3 S at 1.99 to 2.51 Å, where Ga had 4 S at 2.20 to 2.34 Å (of which 1 S is now 3.25 Å away), and lies 0.9 Å off the site. At a charge of −3, it has 1 S at 2.04 Å and 1 Ga at 2.29 Å, where Ga had 4 S at 2.20 to 2.34 Å (of which 3 S are now 2.96 to 3.49 Å away), and lies 1.4 Å off the site, and one Ga atom has moved 1.4 Å towards the defect's site.", "With self-interaction taken out, the study in r²SCAN traps a hole 1.03 eV from the valence-band top, at a charge of 0. Methods can differ by half an eV or more on such a carrier, even on one structure.", "HSE06 often makes so wide a gap too narrow, by a few tenths of an eV or, in the widest, by over 2 eV, so levels may lie further from one edge or both than is given, and one just inside the true gap may be missed."]}, "run_times": {"this_property": ["Our DFT code, r²SCAN single point (30 atoms, 32 k-points): 25 s on 4 vCPUs (AMD EPYC).", "Our DFT code, HSE06 single point with band energies (30 atoms, 32 k-points, bands at 2 k-points): 3.2 min on 32 vCPUs (AMD EPYC).", "Our DFT code, r²SCAN single point with band energies (30 atoms, 50 k-points, bands at 4 k-points): 13 s on 16 vCPUs (AMD EPYC).", "Our DFT code, r²SCAN DFPT Γ-point phonons, permittivity and Born charges with their ground state (30 atoms, 50 k-points, further k-points of its own for the field's response): 4.8 min on 16 vCPUs (AMD EPYC).", "pydefect, finite-size charge corrections, 40 runs: 2 to 4 s each on 4 vCPUs, summing to 93 s.", "Its runs, timed or not, include those on the perfect crystal, and the semilocal search for the defect's structures."]}}